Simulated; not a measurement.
{"material": "amorphous Zr₆₉Hf₂₅La₆ oxynitride with 21% N", "family": "amorphous high-κ oxides", "design": {"base": "Zr", "second": "La", "second_percent": 6, "third": "Hf", "third_percent": 25, "fourth": null, "fourth_percent": 0, "nitrogen": 21}, "nominal_atomic_percent": {"Hf": 8.98, "La": 2.16, "N": 13.45, "O": 50.61, "Zr": 24.8}, "method": "One cell of this glass, which learned potentials quenched from the melt and DFT then relaxed. One cell's values scatter about the glass's. Springs kept the hot anions from pairing. So fast a quench leaves more disorder than a real glass has, and the composition may really crystallise or unmix. VASP then calculated the cells in r²SCAN+rVV10 at one k-point, without spin. A cell counts as relaxed if no force is over 0.15 eV/Å. A learned potential proposes how the ions follow a strain or a field, and directions in which it slides are pinned. That can leave one cell's modulus a fifth too high. The moduli are Voigt's averages, an upper bound. Neighbours are counted within 1.32 times the cation's usual distance to its three nearest anions, and their means are over the cations. The mean bond length averages each kind of bond's median. The formation energy is from the elements' crystals and molecules, whose runs had their own cutoff and k-meshes, with no correction. The electrons' responses are plain r²SCAN's. The spectrum is of independent electrons on a finer mesh, with the empty bands raised by HSE06's shift. Tauc's line is fitted where α is 30,000 to 200,000 per cm, and no gap is given where it ends well below the cells' lowest transitions. The index is at 633 nm, from ε∞ in a finite field, with that spectrum's dispersion.", "check_against_measurements": {"summary": "Against measurements on dense films and bulk glasses of oxides and oxynitrides, this method's mean error, and its root-mean-square error in a change, were: density 1% low and 5% (45 cases); Young's modulus 18% low and 21% (29 cases); index 1% high and 3% (34 cases); dielectric constant κ 3% low and 37% (76 cases); Tauc gap 13% low and 23% (31 cases, and 1 with no value). Over amorphous materials of all sorts, they were 1% high and 2% for 50 bond lengths, and 1% high and 13% for 53 coordination numbers. No formation energy or thermal conductivity was compared.", "properties": {"density": {"bar": "met", "least_change_taken_as_resolved": "12%"}, "Young's modulus": {"bar": "missed, with an error in a change of 21% (23% among films), against a bar of 11% and 64% for predicting no change", "least_change_taken_as_resolved": "26%"}, "refractive index": {"bar": "missed, with an error in a change of 4.1% among films, against a bar of 3.5% and 19% for predicting no change", "least_change_taken_as_resolved": "7%"}, "dielectric constant κ": {"bar": "missed, with an error in a change of 37% (45% among films), against a bar of 15% and 90% for predicting no change", "least_change_taken_as_resolved": "57%"}, "Tauc gap": {"bar": "missed, with an error in a change of 23%, against a bar of 9% and 39% for predicting no change", "least_change_taken_as_resolved": "26%"}, "mean bond length": {"bar": "missed, with an error in a change of 2.7% among films, against a bar of 2% and 22% for predicting no change", "least_change_taken_as_resolved": "4%"}, "mean coordination number": {"bar": "missed, with an error in a change of 13% (15% among films), against a bar of 10% and 69% for predicting no change", "least_change_taken_as_resolved": "17%"}}}, "known_limit": "In the comparison with measurements, five of nine films with much La or Zr had a calculated κ of 1.6 to 1.8 times the measured one, though two of LaLuO₃ had a third too little. So a rise in κ that comes from adding either may not be real.", "atoms_in_the_cell": {"Hf": 10, "La": 2, "N": 14, "O": 52, "Zr": 25}, "density_g_per_cm3": 6.464, "youngs_modulus_gpa": 138.632, "mean_coordination": 5.946, "mean_bond_length_angstrom": 2.159, "formation_energy_ev_per_atom": -3.211, "static_dielectric_constant": 24.202, "refractive_index": 2.292, "tauc_gap_ev": 3.596, "bulk_modulus_gpa": 120.074, "shear_modulus_gpa": 53.011, "electronic_dielectric_constant": 4.994, "hse06_gap_between_levels_at_gamma_ev": 3.814, "failures": [], "structure_from_the_learned_potential": {"cubic_cell_side_angstrom": 11.123, "positions_angstrom": {"Hf": [[2.253, 8.925, 9.064], [0.769, 1.985, 0.515], [6.27, 1.159, 1.562], [9.173, 6.032, 4.662], [6.443, 4.372, 10.3], [7.596, 9.919, 10.608], [3.992, 7.927, 6.445], [5.723, 4.89, 2.419], [4.781, 7.586, 0.726], [6.098, 7.38, 4.39]], "La": [[9.692, 3.91, 9.183], [3.143, 2.204, 3.547]], "N": [[6.754, 1.099, 5.64], [3.983, 0.626, 5.329], [4.905, 6.151, 5.628], [7.043, 9.196, 4.967], [4.397, 8.79, 4.585], [0.973, 7.179, 2.711], [9.857, 4.815, 3.012], [3.165, 8.797, 1.779], [3.115, 1.629, 7.837], [2.89, 1.697, 0.114], [4.811, 5.493, 0.182], [2.268, 7.11, 5.402], [3.318, 7.734, 10.399], [5.834, 6.996, 2.397]], "O": [[0.023, 5.898, 8.797], [6.539, 8.123, 11.024], [1.142, 1.624, 5.026], [8.389, 9.146, 1.348], [1.639, 0.488, 2.357], [9.409, 9.708, 9.783], [8.997, 10.269, 6.887], [2.59, 4.094, 9.803], [4.532, 0.37, 2.614], [3.766, 4.901, 3.051], [1.992, 5.647, 0.665], [7.596, 4.92, 8.731], [1.311, 9.955, 4.973], [3.912, 3.343, 5.406], [5.026, 2.944, 1.876], [7.013, 10.04, 8.571], [5.092, 5.112, 8.598], [1.824, 3.298, 1.815], [8.305, 7.376, 3.273], [9.823, 7.953, 5.386], [8.89, 4.203, 5.707], [8.113, 3.254, 10.8], [2.222, 4.757, 7.032], [2.998, 10.482, 10.057], [0.576, 10.941, 7.651], [0.011, 3.168, 7.238], [2.786, 7.143, 8.026], [5.837, 1.335, 8.305], [7.551, 6.672, 5.843], [5.168, 11.096, 0.142], [10.366, 1.821, 2.005], [7.548, 2.48, 2.641], [0.224, 0.161, 11.028], [10.751, 3.844, 0.455], [7.66, 0.565, 0.251], [9.363, 6.733, 11.071], [9.649, 2.029, 4.596], [3.144, 9.669, 7.32], [0.426, 8.348, 7.702], [5.151, 2.849, 10.407], [8.748, 7.487, 8.15], [9.037, 1.494, 8.576], [6.984, 10.917, 2.903], [5.781, 7.785, 7.479], [6.403, 3.577, 6.363], [9.996, 10.364, 4.125], [7.351, 5.072, 1.083], [10.871, 5.599, 5.687], [0.42, 2.239, 9.584], [1.373, 4.234, 4.169], [6.957, 4.796, 3.952], [0.711, 8.516, 10.369]], "Zr": [[0.973, 6.435, 6.996], [11.09, 0.785, 3.568], [10.556, 0.272, 9.251], [9.054, 3.499, 1.546], [3.449, 3.717, 0.591], [7.899, 7.124, 1.265], [3.209, 10.843, 1.09], [7.589, 0.599, 7.545], [4.224, 1.097, 9.7], [1.789, 3.118, 8.225], [3.192, 5.19, 5.01], [6.407, 5.43, 7.052], [5.518, 10.642, 4.432], [2.332, 0.197, 6.408], [3.509, 5.868, 9.508], [1.679, 7.613, 0.816], [7.589, 8.572, 7.033], [7.689, 2.883, 4.725], [8.368, 9.488, 3.409], [4.96, 2.042, 6.542], [10.899, 3.499, 5.32], [10.172, 7.6, 9.477], [2.269, 8.447, 3.827], [0.729, 5.071, 2.369], [10.7, 9.496, 6.132]]}}, "structure_relaxed_by_dft": {"cubic_cell_side_angstrom": 11.133, "positions_angstrom": {"Hf": [[2.255, 8.94, 9.072], [0.767, 1.984, 0.524], [6.266, 1.17, 1.546], [9.171, 6.025, 4.675], [6.44, 4.379, 10.306], [7.625, 9.908, 10.614], [3.995, 7.938, 6.476], [5.743, 4.9, 2.425], [4.803, 7.601, 0.725], [6.098, 7.372, 4.398]], "La": [[9.701, 3.903, 9.204], [3.126, 2.209, 3.544]], "N": [[6.755, 1.101, 5.643], [3.997, 0.63, 5.335], [4.903, 6.148, 5.632], [7.049, 9.206, 4.958], [4.403, 8.787, 4.593], [0.994, 7.17, 2.715], [9.859, 4.833, 3.005], [3.174, 8.802, 1.778], [3.122, 1.638, 7.832], [2.892, 1.702, 0.135], [4.81, 5.499, 0.198], [2.273, 7.124, 5.413], [3.321, 7.75, 10.408], [5.867, 7.011, 2.393]], "O": [[0.029, 5.895, 8.799], [6.563, 8.126, 11.039], [1.138, 1.614, 5.034], [8.421, 9.146, 1.34], [1.632, 0.493, 2.348], [9.436, 9.71, 9.786], [9.001, 10.291, 6.893], [2.621, 4.071, 9.81], [4.53, 0.39, 2.614], [3.768, 4.93, 3.039], [2.009, 5.657, 0.63], [7.615, 4.892, 8.733], [1.308, 9.965, 4.979], [3.902, 3.344, 5.4], [5.028, 2.961, 1.897], [7.032, 10.047, 8.581], [5.098, 5.139, 8.63], [1.823, 3.313, 1.806], [8.343, 7.397, 3.289], [9.823, 7.939, 5.477], [8.911, 4.199, 5.715], [8.103, 3.255, 10.82], [2.215, 4.766, 7.04], [2.991, 10.509, 10.057], [0.594, 10.928, 7.668], [11.13, 3.166, 7.251], [2.782, 7.152, 8.03], [5.836, 1.345, 8.32], [7.555, 6.679, 5.852], [5.151, 11.111, 0.147], [10.371, 1.834, 2.017], [7.534, 2.487, 2.647], [0.199, 0.164, 11.065], [10.75, 3.84, 0.45], [7.656, 0.548, 0.245], [9.396, 6.739, 11.083], [9.653, 2.024, 4.595], [3.153, 9.675, 7.328], [0.427, 8.352, 7.721], [5.17, 2.844, 10.441], [8.725, 7.482, 8.187], [9.053, 1.495, 8.595], [6.974, 10.92, 2.877], [5.795, 7.813, 7.453], [6.406, 3.591, 6.36], [10.008, 10.358, 4.137], [7.352, 5.078, 1.081], [10.893, 5.59, 5.66], [0.435, 2.225, 9.601], [1.373, 4.22, 4.155], [6.995, 4.836, 3.956], [0.718, 8.533, 10.379]], "Zr": [[0.955, 6.448, 6.987], [11.093, 0.782, 3.569], [10.575, 0.273, 9.263], [9.051, 3.501, 1.542], [3.455, 3.738, 0.606], [7.936, 7.121, 1.284], [3.201, 10.859, 1.084], [7.591, 0.612, 7.566], [4.224, 1.099, 9.703], [1.784, 3.118, 8.236], [3.189, 5.196, 5.005], [6.413, 5.443, 7.079], [5.504, 10.654, 4.41], [2.342, 0.192, 6.409], [3.482, 5.88, 9.522], [1.685, 7.622, 0.817], [7.621, 8.585, 7.019], [7.701, 2.881, 4.731], [8.372, 9.515, 3.396], [4.964, 2.057, 6.544], [10.915, 3.492, 5.333], [10.186, 7.61, 9.479], [2.274, 8.461, 3.835], [0.717, 5.071, 2.355], [10.708, 9.518, 6.147]]}}, "run_times": ["melt and quench on the learned potential PET-MAD-S 1.6 (with VASP's single points, to correct its pressure), 6 runs (100 to 103 atoms): 6,902 to 14,412 s each on 4 vCPUs (AMD EPYC).", "r²SCAN+rVV10 relaxation in VASP, 6 runs (100 to 103 atoms): 672 to 1,549 s each on 16 vCPUs (AMD EPYC, Intel Xeon).", "r²SCAN response to a field in VASP, 4 runs (100 to 103 atoms): 2,494 to 3,194 s each on 16 vCPUs (AMD EPYC, Intel Xeon).", "r²SCAN+rVV10 force constants in VASP, 4 runs (100 to 103 atoms): 674 to 1,577 s each on 16 vCPUs (AMD EPYC, Intel Xeon).", "r²SCAN+rVV10 elastic constants in VASP, 6 runs (100 to 103 atoms): 1,138 to 3,465 s each on 16 vCPUs (AMD EPYC, Intel Xeon).", "HSE06 levels in VASP, 4 runs (100 to 103 atoms): 395 to 549 s each on 16 vCPUs (AMD EPYC, Intel Xeon).", "r²SCAN optical spectrum in VASP, 4 runs (100 to 103 atoms): 924 to 1,313 s each on 16 vCPUs (AMD EPYC, Intel Xeon)."]}